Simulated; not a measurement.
{"formula": "Ba2ScGaO5", "space_group": "Imma", "property": "large polarons", "method": {"name": "r²SCAN, by Fröhlich's model and Feynman's solution of it, from the band masses, the Born charges and the vibrations at Γ", "program": "dft", "known_error": "In our tests on six simple semiconductors and halides, the electrons' coupling lay within 20% of the value that follows from measurements in five (listed by Devreese, arXiv:cond-mat/0004497) and was half of it in CuCl (whose measured phonon we took from memory), and holes, edges of d or f bands and compounds of Pb, Bi or Po weren't tested."}, "notes": ["Masses are in electron masses, at the polar phonons' energy from each band edge, and α is the Fröhlich coupling. The model leaves out short-range forces, which can trap a carrier whatever its α.", "The remaining notes are on the crystal's structure and ground state.", "The gap in r²SCAN is typically 20 to 30% too narrow, by our tests."], "values": {"electron_frohlich_coupling": 2.35, "electron_polaron_binding_meV": 149, "electron_polaron_mass_m_e": 0.97, "hole_frohlich_coupling": 3.95, "hole_polaron_binding_meV": 252, "hole_polaron_mass_m_e": null, "mean_longitudinal_polar_phonon_meV": 61}, "structure": {"cell": {"a": 5.903, "b": 15.39, "c": 6.053}, "sites": [["Ba", "8h", 0, 0.1185, 0.5038], ["Sc", "4a", 0, 0, 0], ["Ga", "4e", 0, 0.25, 0.0629], ["O", "4c", 0.25, 0.25, 0.25], ["O", "8g", 0.25, 0.0099, 0.25], ["O", "8h", 0, 0.1426, 0.9369]], "relaxed_in": "r²SCAN", "starting_structure": "a guess, made by putting other elements into another crystal's structure, and relaxing or resizing it with learned potentials"}, "ground_state": {"method": "r²SCAN", "program": "dft", "energy_above_hull_meV_per_atom": 11, "magnetic_order": "none"}, "notes_on_the_results": {"notes": ["ε∞ is 3.96 and ε₀ is 19.0, and 1/ε∞ − 1/ε₀, as a mean over directions, is 0.200. The longitudinal polar modes that screen most lie between 48 and 90 meV.", "Electrons, at Γ: the conductivity mass is 0.59, and α uses ⟨√m⟩² = 0.60. Summed over the polar modes, α is 2.35, and with a mean phonon of 61 meV the length √(ħ/2mω) is 10.2 Å. The polaron is bound by 149 meV, and its mass is 0.97.", "Holes, at Γ: the conductivity mass is 1.3, and α uses ⟨√m⟩² = 1.7. Summed over the polar modes, α is 3.95, and with a mean phonon of 60 meV the length √(ħ/2mω) is 6.1 Å. The polaron is bound by 252 meV, and its mass is 6.7. With the band's anisotropy, the coupling adds to the polaron's mass, to first order, as α = 5.97 would in a round band. By direction and band, the masses run from about 0.42 to 24 or more, so one mass stands for them only roughly. The polaron's mass counts as no value, since at so strong a coupling it rises steeply with any error in α, and the carrier may trap itself. Many carriers would lie further from the edge than the band was followed, so the conductivity mass and the polaron's mass are rough.", "Each band within 0.12 eV of an edge is calculated out to 0.4 Å⁻¹ from it, and interpolated smoothly between the calculated directions. The conductivity mass is from the carriers' mean squared speed in those bands, by Boltzmann's weights. Their kT is set to two fifths of the phonons' energy, so that a parabolic band's current would be carried at that energy.", "For the coupling and the range of masses, a band is taken as a parabola in each direction, which understates α and the polaron's mass where it flattens further out. Where it doesn't reach the phonons' energy, the parabola is fitted where it comes nearest to that, and is rough. In the coupling, a split-off band counts by its Boltzmann factor at 300 K, or is left out if it's over 0.04 eV away and flat in some direction. A polaron's mass is the conductivity mass times the factor that Feynman's whole solution gives for the ellipsoid that best fits its band.", "The remaining notes are on the crystal's structure and ground state.", "The crystal lies 11 meV per atom above another structure of this formula, one from our own calculations in space group Cmcm."]}, "run_times": {"this_property": ["r²SCAN DFPT Γ-point phonons, permittivity and Born charges with their ground state (18 atoms, 32 k-points, further k-points of its own for the field's response): 33 s on 16 vCPUs (AMD EPYC).", "r²SCAN single point with band energies (18 atoms, 32 k-points, bands at 56 k-points): 7 s on 16 vCPUs (AMD EPYC).", "Together these used 11 vCPU-minutes."]}}